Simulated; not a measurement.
{"formula": "C11H16N2O3", "space_group": "P-1", "property": "electric field gradients and quadrupole couplings", "method": {"name": "r²SCAN+rVV10", "program": "dft", "known_error": "In our tests on 74 crystals, 83 quadrupole couplings of various elements lay typically 10% from the measured ones, and within 25% four times in five, though small ones can be far off."}, "notes": ["The gradients are for atoms at rest. Vzz is the tensor's principal value of largest size. A coupling is the size of eQVzz/h, for the isotope's tabulated quadrupole moment Q (Stone, IAEA, INDC(NDS)-0833, 2021). A site's number counts its element's sites in the structure's order.", "Our tests had no ²H, and no ¹⁴N in a molecule. Where water or a CH₃, NH₃ or NH₄ group turns, a measured coupling is an average, and can be far smaller.", "The remaining notes are on the crystal's structure and ground state.", "In a crystal of molecules, the gap in r²SCAN+rVV10 was typically 35 to 45% narrower than by G₀W₀ in our tests."], "caution": "Some of these results are doubtful; see the notes after them.", "values": {"sites": {"C1": {"Vzz_1e21_V_per_m2": -2.64, "asymmetry": 0.4}, "C2": {"Vzz_1e21_V_per_m2": -2.49, "asymmetry": 0.1}, "C3": {"Vzz_1e21_V_per_m2": 1.18, "asymmetry": 0.97}, "C4": {"Vzz_1e21_V_per_m2": 3.12, "asymmetry": 0.55}, "C5": {"Vzz_1e21_V_per_m2": 3.77, "asymmetry": 0.31}, "C6": {"Vzz_1e21_V_per_m2": 2.71, "asymmetry": 0.18}, "C7": {"Vzz_1e21_V_per_m2": 0.87, "asymmetry": 0.31}, "C8": {"Vzz_1e21_V_per_m2": 1.56, "asymmetry": 0.23}, "C9": {"Vzz_1e21_V_per_m2": -2.91, "asymmetry": 0.28}, "C10": {"Vzz_1e21_V_per_m2": 3.75, "asymmetry": 0.27}, "C11": {"Vzz_1e21_V_per_m2": 2.68, "asymmetry": 0.18}, "H1": {"Vzz_1e21_V_per_m2": 2.77, "asymmetry": 0.04, "isotope": "2H", "quadrupole_coupling_size_MHz": 0.191, "highest_NQR_line_MHz": 0.145}, "H2": {"Vzz_1e21_V_per_m2": 2.61, "asymmetry": 0.07, "isotope": "2H", "quadrupole_coupling_size_MHz": 0.18, "highest_NQR_line_MHz": 0.138}, "H3": {"Vzz_1e21_V_per_m2": 3.0, "asymmetry": 0.11, "isotope": "2H", "quadrupole_coupling_size_MHz": 0.207, "highest_NQR_line_MHz": 0.161}, "H4": {"Vzz_1e21_V_per_m2": 2.72, "asymmetry": 0.06, "isotope": "2H", "quadrupole_coupling_size_MHz": 0.188, "highest_NQR_line_MHz": 0.144}, "H5": {"Vzz_1e21_V_per_m2": 2.77, "asymmetry": 0.04, "isotope": "2H", "quadrupole_coupling_size_MHz": 0.191, "highest_NQR_line_MHz": 0.145}, "H6": {"Vzz_1e21_V_per_m2": 2.84, "asymmetry": 0.03, "isotope": "2H", "quadrupole_coupling_size_MHz": 0.196, "highest_NQR_line_MHz": 0.148}, "H7": {"Vzz_1e21_V_per_m2": 2.63, "asymmetry": 0.07, "isotope": "2H", "quadrupole_coupling_size_MHz": 0.181, "highest_NQR_line_MHz": 0.139}, "H8": {"Vzz_1e21_V_per_m2": 2.63, "asymmetry": 0.06, "isotope": "2H", "quadrupole_coupling_size_MHz": 0.182, "highest_NQR_line_MHz": 0.139}, "H9": {"Vzz_1e21_V_per_m2": 2.81, "asymmetry": 0.02, "isotope": "2H", "quadrupole_coupling_size_MHz": 0.194, "highest_NQR_line_MHz": 0.147}, "H10": {"Vzz_1e21_V_per_m2": 2.57, "asymmetry": 0.07, "isotope": "2H", "quadrupole_coupling_size_MHz": 0.178, "highest_NQR_line_MHz": 0.136}, "H11": {"Vzz_1e21_V_per_m2": 2.68, "asymmetry": 0.06, "isotope": "2H", "quadrupole_coupling_size_MHz": 0.185, "highest_NQR_line_MHz": 0.142}, "H12": {"Vzz_1e21_V_per_m2": 2.84, "asymmetry": 0.04, "isotope": "2H", "quadrupole_coupling_size_MHz": 0.196, "highest_NQR_line_MHz": 0.149}, "H13": {"Vzz_1e21_V_per_m2": 2.74, "asymmetry": 0.11, "isotope": "2H", "quadrupole_coupling_size_MHz": 0.19, "highest_NQR_line_MHz": 0.147}, "H14": {"Vzz_1e21_V_per_m2": 2.93, "asymmetry": 0.07, "isotope": "2H", "quadrupole_coupling_size_MHz": 0.203, "highest_NQR_line_MHz": 0.156}, "H15": {"Vzz_1e21_V_per_m2": 2.71, "asymmetry": 0.07, "isotope": "2H", "quadrupole_coupling_size_MHz": 0.187, "highest_NQR_line_MHz": 0.144}, "H16": {"Vzz_1e21_V_per_m2": 2.63, "asymmetry": 0.07, "isotope": "2H", "quadrupole_coupling_size_MHz": 0.181, "highest_NQR_line_MHz": 0.139}, "O1": {"Vzz_1e21_V_per_m2": 14.7, "asymmetry": 0.57, "isotope": "17O", "quadrupole_coupling_size_MHz": 9.11, "highest_NQR_line_MHz": 2.58}, "O2": {"Vzz_1e21_V_per_m2": -13.8, "asymmetry": 0.65, "isotope": "17O", "quadrupole_coupling_size_MHz": 8.55, "highest_NQR_line_MHz": 2.4}, "O3": {"Vzz_1e21_V_per_m2": -18.9, "asymmetry": 0.85, "isotope": "17O", "quadrupole_coupling_size_MHz": 11.7, "highest_NQR_line_MHz": 3.18}, "N1": {"Vzz_1e21_V_per_m2": -7.5, "asymmetry": 0.61, "Vzz_axis": "at 89° to its shortest bond (to C)", "isotope": "14N", "quadrupole_coupling_size_MHz": 3.71, "highest_NQR_line_MHz": 3.34}, "N2": {"Vzz_1e21_V_per_m2": -14.6, "asymmetry": 0.56, "Vzz_axis": "at 80° to its shortest bond (to N)", "isotope": "14N", "quadrupole_coupling_size_MHz": 7.2, "highest_NQR_line_MHz": 6.41}}}, "structure": {"cell": {"a": 8.121, "b": 8.699, "c": 9.174, "alpha": 63.9, "beta": 66.31, "gamma": 67.1}, "sites": [["C", "2i", 0.052, 0.1279, 0.1754], ["C", "2i", 0.0558, 0.1975, 0.0072], ["C", "2i", 0.1059, 0.7818, 0.0445], ["C", "2i", 0.2045, 0.1088, 0.2298], ["C", "2i", 0.1984, 0.6077, 0.475], ["C", "2i", 0.202, 0.5235, 0.6578], ["C", "2i", 0.2513, 0.6071, 0.0386], ["C", "2i", 0.359, 0.1655, 0.0969], ["C", "2i", 0.3573, 0.2367, 0.9319], ["C", "2i", 0.3544, 0.3375, 0.4273], ["C", "2i", 0.3615, 0.2405, 0.6092], ["H", "2i", 0.0584, 0.7905, 0.1705], ["H", "2i", 0.0708, 0.6057, 0.4618], ["H", "2i", 0.0929, 0.9688, 0.5927], ["H", "2i", 0.0769, 0.5882, 0.7365], ["H", "2i", 0.1677, 0.8918, 0.9554], ["H", "2i", 0.1949, 0.4943, 0.129], ["H", "2i", 0.2045, 0.7451, 0.4276], ["H", "2i", 0.2306, 0.3305, 0.412], ["H", "2i", 0.2965, 0.5973, 0.913], ["H", "2i", 0.3246, 0.5393, 0.667], ["H", "2i", 0.346, 0.1071, 0.65], ["H", "2i", 0.3722, 0.5958, 0.0703], ["H", "2i", 0.4699, 0.2873, 0.8296], ["H", "2i", 0.4787, 0.1551, 0.1286], ["H", "2i", 0.4777, 0.2754, 0.3453], ["H", "2i", 0.4972, 0.2295, 0.6172], ["O", "2i", 0.1012, 0.9214, 0.7103], ["O", "2i", 0.1979, 0.0475, 0.3846], ["O", "2i", 0.356, 0.5177, 0.3732], ["N", "2i", 0.2094, 0.2525, 0.888], ["N", "2i", 0.2056, 0.3357, 0.7164]], "relaxed_in": "r²SCAN+rVV10", "starting_structure": "a measured one from the Crystallography Open Database"}, "ground_state": {"method": "r²SCAN+rVV10", "program": "dft", "energy_above_hull_meV_per_atom": 216, "magnetic_order": "none"}, "notes_on_the_results": {"notes": ["By Löwdin's projections, N1's p orbital along the axis of Vzz holds 1.49 electrons, and the two across it 1.14 each on average; N2's p orbital along the axis of Vzz holds 1.72 electrons, and the two across it 1.06 each on average. These counts move charge from anions to cations, so they compare only between sites with like neighbours, and to about 0.03 electron. In our tests such counts followed large changes of a gradient, but not always those of about 10%.", "Where the asymmetry is near 1, Vzz's sign and axis say little.", "The remaining notes are on the crystal's structure and ground state.", "Its volume ends 5% smaller than in the measured structure from which it began. The calculation leaves out thermal and zero-point expansion."]}, "run_times": {"this_property": ["r²SCAN+rVV10 single point with electric field gradients (64 atoms, 80 k-points): 40 s on 16 vCPUs (Intel Xeon).", "r²SCAN+rVV10 single point (64 atoms, 80 k-points): 42 s on 16 vCPUs (Intel Xeon).", "Together these used 22 vCPU-minutes."]}}